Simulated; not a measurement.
{"film": "amorphous In–Ga–Sn oxide (In:Ga:Sn = 4:1:1)", "defect": "one added H", "series": "Added H atoms in amorphous In–Ga–Sn oxide (In:Ga:Sn = 4:1:1), from site to site", "method": "Plane-wave PAW DFT in our DFT code, at the one k-point (¼, ¼, ¼) and at the film's own fixed lattice. r²SCAN found the structures, with the middle of a smooth cutoff at 330 eV in the searches and then at 540 eV. HSE06, DD-PBE0 and HISS are single points at those structures, at 510 eV. DD-PBE0 has 1/ε∞ = 0.254 of exact exchange, by the film's calculated ε∞, and HISS is a double range-separated hybrid. An even number of electrons was relaxed without spin, and then tested for a lower magnetic state in r²SCAN, but in the hybrids only at saddles with a narrow gap. \"HSE06, relaxed\" is no single point, but has each structure converged again in HSE06. At each charge DFT relaxed starting structures about the site, and for a full shell that stayed there a learned potential proposed more. The lowest form at the site was taken, which needn't be the lowest in the cell. Where hops were searched, it then settled, step by step, into any lower minimum that it reaches with its electrons kept, either over less than 0.2 eV or, if that minimum is no hop away, by a way no higher than its lowest hop. Values are for the settled form unless they say otherwise. H was searched throughout one sphere, of radius 3.5 Å about an O, so its forms lie at different places. At +1 it's a hydroxyl. At −1 it was searched as H⁻ on metal, and separately as a hydroxyl beside two electrons that metals trap within 4.2 Å of the H, and a level takes the lower of those in each method unless it says otherwise. That second search mostly began by drawing two metals together as the O between them made way, or by making room for a lone pair on any Sn, Sb or Ge. It had no learned potential, hops or settling, so how fast its form arises is unknown, and charge 0 wasn't started from it. A hop moves an O or H by over 1.5 Å to another site, or changes what an H is bonded to. It keeps any trapped electrons at every minimum and saddle on its way, and in r²SCAN has a barrier back of at least 0.15 eV. Its barrier is r²SCAN's highest saddle over the start, with no zero-point energy or correction for images. Where it has several, those within 0.1 eV of that one were tested too, and some lower ones, as where its prefactor is large. Its rate adds the waiting time over any of them that lengthens the wait by a quarter or more in some method. An untested one may still be the slowest. A rate is along that one way, and counts no time in any minimum but the start. A hop's end may fall further. A single hop may be undone, so these aren't the activation energies of diffusion. Climbing-image nudged elastic bands (NEBs) ran towards the likeliest neighbouring minima. A saddle was sought at each hump, and any that converged was relaxed down both sides, until saddles, or NEBs with no hump, joined the two ends, or a few rounds had run. The lowest hops found are given, with each sort of end in turn. Rates are from harmonic transition-state theory with quantum modes and no thermal expansion, times Skodje and Truhlar's tunnelling factor for a parabolic barrier. A prefactor is one saddle's rate divided by exp(−barrier/kT), so it includes the zero-point energy, which the barrier leaves out. Every method's rate has r²SCAN's prefactor, in which any other mode within 15 cm⁻¹ of zero counts as 15. The modes are the whole cell's, at the lower cutoff. Structures and charges are r²SCAN's. A metal counts as bonded to O and to H within 2.65 and 2.45 Å for In, 2.35 and 2.2 Å for Ga and 2.6 and 2.35 Å for Sn. A bond to O is broken or made if it passes that by 0.15 Å on both sides. Coordinates are in Å from the O, the vacant site, the H or the middle of two H.", "film's_making": "The film is modelled by 6 cubic and periodic cells of 155 atoms, with no surface and no hydrogen of their own. They're fully oxidised (In at +3, Ga at +3, Sn at +4), so no cation dopes them, and they have no carriers. A learned potential cooled each from a melt, at 30 K/ps from 1,900 to 700 K, at no pressure. Its cations began mixed at random, and cells so small can't show whether they would separate. r²SCAN relaxed the cells to zero pressure, though a cube keeps a shear stress, mostly of 1 to 2 GPa, and aged them: it put a vacancy (neutral, and +2) or a proton at each O, or a hydride beside each metal atom, relaxed, undid that and relaxed again, and kept forms that were over 0.04 eV lower with no O–O or metal–metal bond. A wider search can still find lower ones. A sputtered or ALD film isn't made so, and its structure may differ.", "known_errors": "A random sample of defects was repeated, across some tens of amorphous oxides of In or Sn with various other cations. At the same structures, 55 r²SCAN barriers differed in VASP by 0.04 eV (root mean square; 5% of their mean). Against the RPA at the same structures, 227 barriers differed by 14% of their mean in r²SCAN, 8% in HSE06, 7% in DD-PBE0 and 18% in HISS (root mean squares). On average r²SCAN's were 7% lower, and HISS's 7% higher. The following tests are of the same methods in amorphous In–Ga–Zn oxides, and not in this film. At 34 sites r²SCAN's search was repeated with twice the effort and another seed. Of their 50 lowest barriers, 37 stayed within 0.05 eV. The rest moved by a median of 24%, and three several-fold, mostly as the defect began in another form. At the full cutoff and with opposite finite differences, 12 hops' r²SCAN prefactors moved by 0.08 of a decade (root mean square; 20%), but the harmonic approximation itself wasn't tested. Converged again in cells eight times as large, in r²SCAN at the lower cutoff, 61 barriers moved by 0.10 eV (root mean square; 12% of their mean), and most where the defect rearranges the film widely. Nine more had saddles whose filled level lay over r²SCAN's conduction edge or within 0.3 eV of it, and at least four of those ionised. Even with their electrons kept at the defect, the nine fell by 25% on average (17% in HSE06 at those structures), and two by over 75%. ", "lab_check": "Nothing that this method gives for defects in this film has been checked against measurements. Against six measured amorphous oxides with Sn or Mg, HSE06's gaps were on average 31% too narrow, and HISS's and DD-PBE0's 12 and 15% off (root mean squares). What follows is of the same method in oxides of In, Ga and Zn alone. We found no measurement of single hops in a film, or of H⁻'s, so only H⁺'s long-range diffusion was tested. For H⁺ in crystalline In₂O₃, HSE06's diffusivity at 450 °C was 6 times the measured one, within our bar of 30 times, but its activation energy was 44% (0.21 eV) too high, which misses our bar of 25%. In amorphous InGaZnO₄, HSE06's diffusivity (a geometric mean of eight cells) was off from four measured ones by a factor of 12 (from the logarithms' root mean square), within the bar of 30, being about 12 times too low at 100 °C and 19 times too high at 400. Its activation energy was 54% (0.44 eV) over the slope through those four, which misses the bar of 25%, and the other methods' were 46 to 68% over. The search was widened after the first comparison, in which HSE06 had a factor of 14 and 61%. The four are from one study, by way of a later paper's figure, of films rich in H whose ratio we took to be 1:1:1, and don't lie on one line: deuterium's slope up to 200 °C is 0.89 eV, and H's from 300 °C is 1.29. In crystalline ZnO, where we set no bar as measured slopes disagree, HSE06's diffusivity at 300 °C was about 85 times two measured ones, which traps may lower. Models of films' anneals and transistors' drift that were built on like calculations have missed their tests against measurements.", "cell": {"atoms": "In40 Ga10 Sn10 O95", "side_Å": 12.57, "film's_density_g/cm³": 6.61}, "site": "cell 6, site 76, an O that was chosen at random, apart from its cell's others", "charges": [{"charge": "+1", "start": {"hydrogen_is": "a hydroxyl", "hydrogen": [{"nearest_O_Å": 0.991, "next_O_Å": 1.78, "between_those_O_Å": 2.69, "nearest_O's_metals": "Sn at 2.09 Å (6 O), In at 2.24 Å (6 O)", "Bader_charge_e": 0.62}]}, "search": "17 relaxations at neighbouring places, 27 NEBs and 36 saddles", "hops": [{"hop": "the proton moves to another O", "saddles_on_the_way": 1, "H_moves_Å": [1.65], "film's_change": {"furthest_move": "O by 1.03 Å", "move_over_0.5_Å": "2 O", "bonds_broken": "1 In–O", "bonds_made": "1 In–O and 1 Ga–O"}, "saddle": {"its_unstable_mode_moves_most": "O", "hydrogen": [{"nearest_O_Å": 1.003, "next_O_Å": 1.79, "between_those_O_Å": 2.75, "nearest_O's_metals": "Sn at 2.01 Å (5 O), Sn at 2.05 Å (6 O)", "Bader_charge_e": 0.64}], "moving_O's_metals": "In at 1.98 Å (5 O), In at 2.03 Å (6 O), In at 2.07 Å (6 O)", "atoms_within_3.5_Å_of_the_moving_O_xyz": "O 0.00 0.00 0.00; In -1.00 1.57 -0.68; In -0.71 -1.89 -0.25; In 1.86 -0.06 0.92; O 1.23 -2.19 1.09; In -1.49 0.08 2.39; O 1.70 2.05 0.93; O -2.48 -1.05 -1.08; O -1.12 2.03 1.78; O 0.73 -0.02 2.89; O 0.08 -2.02 -2.29; O -1.28 -1.99 2.16; O -0.72 1.54 -2.75; O 3.10 -1.01 -0.57", "imaginary_wavenumber_cm⁻¹": 64}, "end": {"hydrogen_is": "a hydroxyl", "hydrogen": [{"nearest_O_Å": 1.02, "next_O_Å": 1.53, "between_those_O_Å": 2.55, "nearest_O's_metals": "Ga at 1.92 Å (5 O), Sn at 2.37 Å (6 O), In at 2.42 Å (6 O)", "Bader_charge_e": 0.64}]}, "end_over_the_start_eV": {"r²SCAN": -0.1, "HSE06": -0.07, "DD-PBE0": -0.07, "HISS": 0.01, "HSE06, relaxed": -0.06}, "barrier_eV": {"r²SCAN": 0.43, "HSE06": 0.47, "DD-PBE0": 0.47, "HISS": 0.55, "HSE06, relaxed": 0.48}, "barrier's_range_across_methods": {"eV": 0.12, "percent_of_their_mean": 25}, "zero-point_change_eV": -0.05, "rates": {"100 °C": {"prefactor_THz": 50.0, "log10_of_the_rate_per_second": {"r²SCAN": 7.9, "HSE06": 7.4, "DD-PBE0": 7.3, "HISS": 6.3, "HSE06, relaxed": 7.3}, "range_in_decades": 1.6, "H's_rate_over_D's": 1.2}, "250 °C": {"prefactor_THz": 39.0, "log10_of_the_rate_per_second": {"r²SCAN": 9.5, "HSE06": 9.1, "DD-PBE0": 9.0, "HISS": 8.3, "HSE06, relaxed": 9.0}, "range_in_decades": 1.2, "H's_rate_over_D's": 1.1}, "400 °C": {"prefactor_THz": 34.0, "log10_of_the_rate_per_second": {"r²SCAN": 10.3, "HSE06": 10.0, "DD-PBE0": 10.0, "HISS": 9.4, "HSE06, relaxed": 10.0}, "range_in_decades": 0.9, "H's_rate_over_D's": 1.1}}}, {"hop": "the proton moves to another O", "saddles_on_the_way": 3, "H_moves_Å": [3.91], "film's_change": {"furthest_move": "In by 0.62 Å", "move_over_0.5_Å": "1 In", "bonds_broken": "1 In–O"}, "saddle": {"its_unstable_mode_moves_most": "H", "hydrogen": [{"nearest_O_Å": 0.98, "next_O_Å": 1.96, "between_those_O_Å": 2.64, "nearest_O's_metals": "In at 2.10 Å (5 O), In at 2.20 Å (6 O), In at 2.21 Å (6 O)", "Bader_charge_e": 0.61}], "atoms_within_3.5_Å_of_the_moving_H_xyz": "H 0.00 0.00 0.00; O 0.21 0.89 -0.35; O 0.19 -1.65 -1.04; O -0.59 -1.12 1.72; O -2.36 -0.41 -0.57; In 2.39 0.60 -0.37; In -1.27 1.19 -1.81; Sn -1.38 -2.12 0.06; O 1.84 1.01 1.81; In 0.47 2.53 1.11; In 1.48 -1.04 2.31; O 2.64 -1.31 0.33; O -1.37 2.13 1.97; In -2.95 1.01 1.13; In 1.74 -2.92 -0.76", "imaginary_wavenumber_cm⁻¹": 316}, "end": {"hydrogen_is": "a hydroxyl", "hydrogen": [{"nearest_O_Å": 0.996, "next_O_Å": 1.72, "between_those_O_Å": 2.68, "nearest_O's_metals": "Sn at 2.21 Å (6 O), In at 2.27 Å (6 O), In at 2.44 Å (6 O)", "Bader_charge_e": 0.61}]}, "end_over_the_start_eV": {"r²SCAN": 0.39, "HSE06": 0.42, "DD-PBE0": 0.43, "HISS": 0.5, "HSE06, relaxed": 0.42}, "barrier_eV": {"r²SCAN": 0.67, "HSE06": 0.71, "DD-PBE0": 0.72, "HISS": 0.79, "HSE06, relaxed": 0.71}, "barrier's_range_across_methods": {"eV": 0.12, "percent_of_their_mean": 16}, "zero-point_change_eV": -0.03, "other_saddles_that_slow_it": [{"over_r²SCAN's_highest_eV": {"r²SCAN": -0.02, "HSE06": 0.02, "DD-PBE0": 0.02, "HISS": 0.1}, "imaginary_wavenumber_cm⁻¹": 573, "zero-point_change_eV": -0.13, "prefactor_THz": {"100 °C": 400.0, "250 °C": 150.0, "400 °C": 85.0}}], "rates": {"100 °C": {"prefactor_THz": 6.9, "log10_of_the_rate_per_second": {"r²SCAN": 3.8, "HSE06": 3.2, "DD-PBE0": 3.1, "HISS": 2.1, "HSE06, relaxed": 3.2}, "range_in_decades": 1.7, "H's_rate_over_D's": 1.4}, "250 °C": {"prefactor_THz": 5.9, "log10_of_the_rate_per_second": {"r²SCAN": 6.3, "HSE06": 5.9, "DD-PBE0": 5.8, "HISS": 5.1, "HSE06, relaxed": 5.9}, "range_in_decades": 1.3, "H's_rate_over_D's": 1.3}, "400 °C": {"prefactor_THz": 5.6, "log10_of_the_rate_per_second": {"r²SCAN": 7.7, "HSE06": 7.4, "DD-PBE0": 7.3, "HISS": 6.7, "HSE06, relaxed": 7.4}, "range_in_decades": 1.0, "H's_rate_over_D's": 1.3}}, "notes": ["Its rates, and H's over D's (in r²SCAN), count the other saddle given too, while the barrier and the prefactor beside them are those of r²SCAN's highest alone. A height over it is from single points at both saddles, as the search left them, with spin tested only at a narrow gap. Relaxed HSE06 takes HSE06's."]}, {"hop": "the proton moves to another O", "saddles_on_the_way": 2, "H_moves_Å": [3.62], "film's_change": {"furthest_move": "O by 1.08 Å", "move_over_0.5_Å": "2 O and 1 In", "bonds_broken": "2 In–O", "bonds_made": "2 In–O and 1 Ga–O"}, "saddle": {"its_unstable_mode_moves_most": "H", "hydrogen": [{"nearest_O_Å": 0.99, "next_O_Å": 1.67, "between_those_O_Å": 2.57, "nearest_O's_metals": "In at 2.11 Å (5 O), In at 2.13 Å (5 O), In at 2.24 Å (6 O)", "Bader_charge_e": 0.62}], "atoms_within_3.5_Å_of_the_moving_H_xyz": "H 0.00 0.00 0.00; O 0.11 0.97 -0.17; O 0.63 -1.54 -0.14; In 2.20 0.60 -0.32; O -2.28 -0.42 -0.10; Sn -1.22 -2.05 0.52; O -0.65 -1.05 2.25; In -1.32 1.66 -1.56; O 1.90 0.96 1.97; In 0.50 2.52 1.41; In 1.39 -0.89 2.79; O -1.29 2.09 2.33; In -2.88 0.96 1.53; O 2.32 0.62 -2.44", "imaginary_wavenumber_cm⁻¹": 62}, "end": {"hydrogen_is": "a hydroxyl", "hydrogen": [{"nearest_O_Å": 0.991, "next_O_Å": 1.65, "between_those_O_Å": 2.59, "nearest_O's_metals": "In at 2.12 Å (6 O), In at 2.17 Å (6 O), In at 2.25 Å (6 O)", "Bader_charge_e": 0.62}]}, "end_over_the_start_eV": {"r²SCAN": 0.63, "HSE06": 0.75, "DD-PBE0": 0.75, "HISS": 0.93, "HSE06, relaxed": 0.75}, "barrier_eV": {"r²SCAN": 0.82, "HSE06": 0.92, "DD-PBE0": 0.92, "HISS": 1.08, "HSE06, relaxed": 0.92}, "barrier's_range_across_methods": {"eV": 0.26, "percent_of_their_mean": 28}, "zero-point_change_eV": -0.05, "rates": {"100 °C": {"prefactor_THz": 26.0, "log10_of_the_rate_per_second": {"r²SCAN": 2.4, "HSE06": 1.0, "DD-PBE0": 1.0, "HISS": -1.2, "HSE06, relaxed": 1.0}, "range_in_decades": 3.5, "H's_rate_over_D's": 1.2}, "250 °C": {"prefactor_THz": 20.0, "log10_of_the_rate_per_second": {"r²SCAN": 5.4, "HSE06": 4.5, "DD-PBE0": 4.4, "HISS": 2.9, "HSE06, relaxed": 4.4}, "range_in_decades": 2.5, "H's_rate_over_D's": 1.1}, "400 °C": {"prefactor_THz": 18.0, "log10_of_the_rate_per_second": {"r²SCAN": 7.1, "HSE06": 6.4, "DD-PBE0": 6.4, "HISS": 5.2, "HSE06, relaxed": 6.4}, "range_in_decades": 1.9, "H's_rate_over_D's": 1.1}}}]}, {"charge": "−1", "start": {"hydrogen_is": "H on metal", "hydrogen": [{"nearest_O_Å": 2.471, "its_metals": "In at 1.75 Å (5 O)", "Bader_charge_e": -0.37}]}, "search": "43 relaxations at neighbouring places, 20 NEBs and 28 saddles", "ionising": "It can give electrons to the conduction band, as it becomes a hydroxyl. In r²SCAN the lowest such way found has its top 0.45 eV over the start. That is only an upper bound, and has no rate, since the band lies well over its true edge at this k-point. That way is lower than any hop that was found at this charge, so in r²SCAN it would probably ionise first.", "hops": [{"hop": "H moves among the metals", "saddles_on_the_way": 2, "H_moves_Å": [2.75], "film's_change": {"furthest_move": "In by 0.63 Å", "move_over_0.5_Å": "1 In and 3 O", "bonds_broken": "3 In–O", "bonds_made": "3 In–O"}, "saddle": {"its_unstable_mode_moves_most": "In", "hydrogen": [{"nearest_O_Å": 2.338, "its_metals": "Ga at 1.61 Å (5 O)", "Bader_charge_e": -0.42}], "atoms_within_3.5_Å_of_the_moving_H_xyz": "H 0.00 0.00 0.00; Ga -0.92 -0.85 -1.01; O 2.16 0.65 -0.60; O -1.19 -2.25 0.37; O -1.48 0.77 -2.12; In 2.29 0.46 1.43; O 0.37 -2.02 -1.86; O -2.75 -0.21 0.31; O -1.30 2.40 1.00; In 2.24 -1.18 -1.50; In -1.18 2.77 -1.22; O 0.85 3.01 -1.12; Ga -2.88 1.49 0.94; Ga -2.56 -1.67 1.55", "imaginary_wavenumber_cm⁻¹": 44}, "end": {"hydrogen_is": "H on metal", "hydrogen": [{"nearest_O_Å": 2.265, "its_metals": "Ga at 1.56 Å (5 O)", "Bader_charge_e": -0.37}]}, "end_over_the_start_eV": {"r²SCAN": 0.07, "HSE06": 0.16, "DD-PBE0": 0.17, "HISS": 0.24, "HSE06, relaxed": 0.17}, "barrier_eV": {"r²SCAN": 0.54, "HSE06": 0.66, "DD-PBE0": 0.68, "HISS": 0.81, "HSE06, relaxed": 0.67}, "barrier's_range_across_methods": {"eV": 0.27, "percent_of_their_mean": 39}, "zero-point_change_eV": -0.06, "rates": {"100 °C": {"prefactor_THz": 91.0, "log10_of_the_rate_per_second": {"r²SCAN": 6.6, "HSE06": 5.0, "DD-PBE0": 4.8, "HISS": 3.0, "HSE06, relaxed": 4.9}, "range_in_decades": 3.6, "H's_rate_over_D's": 0.9}, "250 °C": {"prefactor_THz": 76.0, "log10_of_the_rate_per_second": {"r²SCAN": 8.6, "HSE06": 7.5, "DD-PBE0": 7.4, "HISS": 6.1, "HSE06, relaxed": 7.4}, "range_in_decades": 2.6, "H's_rate_over_D's": 1.0}, "400 °C": {"prefactor_THz": 71.0, "log10_of_the_rate_per_second": {"r²SCAN": 9.8, "HSE06": 8.9, "DD-PBE0": 8.8, "HISS": 7.8, "HSE06, relaxed": 8.8}, "range_in_decades": 2.0, "H's_rate_over_D's": 1.0}}}, {"hop": "H moves among the metals", "saddles_on_the_way": 1, "H_moves_Å": [2.35], "film's_change": {"furthest_move": "O by 1.39 Å", "move_over_0.5_Å": "5 O and 2 In", "bonds_broken": "4 In–O and 1 Ga–O", "bonds_made": "5 In–O"}, "saddle": {"its_unstable_mode_moves_most": "H", "hydrogen": [{"nearest_O_Å": 2.133, "its_metals": "In at 1.76 Å (6 O)", "Bader_charge_e": -0.32}], "atoms_within_3.5_Å_of_the_moving_H_xyz": "H 0.00 0.00 0.00; In 1.62 0.07 -0.69; O -0.73 -0.37 1.97; O 0.46 -0.09 -2.56; In 0.81 -1.66 2.05; O 2.08 1.65 0.80; O 2.28 -1.70 0.59; In 0.97 1.72 2.45; O -2.83 1.68 -0.67; O 1.81 2.24 -1.85; Ga 0.24 3.09 -1.52; In -2.24 2.38 1.14", "imaginary_wavenumber_cm⁻¹": 111}, "end": {"hydrogen_is": "H on metal", "hydrogen": [{"nearest_O_Å": 2.474, "its_metals": "Ga at 1.63 Å (4 O)", "Bader_charge_e": -0.44}]}, "end_over_the_start_eV": {"r²SCAN": 0.08, "HSE06": 0.12, "DD-PBE0": 0.12, "HISS": 0.15, "HSE06, relaxed": 0.12}, "barrier_eV": {"r²SCAN": 0.57, "HSE06": 0.56, "DD-PBE0": 0.57, "HISS": 0.56, "HSE06, relaxed": 0.54}, "barrier's_range_across_methods": {"eV": 0.02, "percent_of_their_mean": 4}, "zero-point_change_eV": -0.03, "rates": {"100 °C": {"prefactor_THz": 64.0, "log10_of_the_rate_per_second": {"HSE06": 6.3, "DD-PBE0": 6.2, "HISS": 6.3, "HSE06, relaxed": 6.5}, "range_in_decades": 0.3, "H's_rate_over_D's": 1.2}, "250 °C": {"prefactor_THz": 62.0, "log10_of_the_rate_per_second": {"HSE06": 8.4, "DD-PBE0": 8.3, "HISS": 8.4, "HSE06, relaxed": 8.5}, "range_in_decades": 0.2, "H's_rate_over_D's": 1.1}, "400 °C": {"prefactor_THz": 60.0, "log10_of_the_rate_per_second": {"HSE06": 9.6, "DD-PBE0": 9.5, "HISS": 9.6, "HSE06, relaxed": 9.7}, "range_in_decades": 0.2, "H's_rate_over_D's": 1.1}}, "notes": ["At the saddle, in r²SCAN, the highest filled level lies over the conduction edge or within 0.3 eV of it, so in a larger cell the band may take its electrons."]}], "notes": ["It also shifts to and from a neighbouring place, over less than 0.2 eV and with too low a barrier back to count as a hop."]}], "note_on_the_runs": "A run of rough relaxations has up to four, with the time of all and the steps of the longest.", "run_times": ["rough r²SCAN relaxations of a search, in our DFT code, 17 runs (156 atoms): 104 to 1,143 s each on 4 vCPUs (AMD EPYC, Intel Xeon).", "rough r²SCAN bands, with their saddles and descents, in our DFT code, 47 runs (156 atoms): 204 to 5,841 s each on 4 vCPUs (AMD EPYC, Intel Xeon).", "r²SCAN saddle search and single point, in our DFT code, 6 runs (156 atoms): 205 to 653 s each on 8 vCPUs (AMD EPYC, Intel Xeon).", "single points in HSE06, DD-PBE0, HISS, with the search for lower states, in our DFT code, 10 runs (156 atoms): 38 to 117 s each on one H100.", "HSE06 saddle search and single point, in our DFT code, 5 runs (156 atoms): 27 to 104 s each on one H100.", "r²SCAN relaxation and single point, in our DFT code, 5 runs (156 atoms): 200 to 416 s each on 8 vCPUs (AMD EPYC, Intel Xeon).", "HSE06 relaxation and single point, in our DFT code, 5 runs (156 atoms): 21 to 23 s each on one H100.", "the whole cell's rough r²SCAN force constants, by finite differences, in our DFT code, 8 runs (156 atoms): 154 to 224 s each on one H100.", "single points in r²SCAN, HSE06, DD-PBE0, HISS, with the search for lower states, in our DFT code, 2 runs (156 atoms): 41 to 44 s each on one H100."]}